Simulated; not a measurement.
{"formula": "Cs3I2Cl", "space_group": "P-3m1", "property": "Bader charges", "method": {"name": "r²SCAN+rVV10, with Bader's analysis of the density", "program": "our DFT code", "known_error": "In our tests on over 100 crystals, our DFT code's and VASP's mean charges of an element differed by 0.01 e in the median, and by about 0.3 e at most, in perchlorates, where our DFT code's match a calculation with all the electrons."}, "notes": ["A Bader charge is not an oxidation state: in a salt it's usually smaller, and in an alloy it also counts how the atoms share the space.", "Our own script averages the atoms' charges, and gives any maximum of the density on a bond between two like atoms of a non-metal or metalloid to those atoms.", "The values leave out spin–orbit coupling.", "The remaining notes are on the crystal's structure and ground state.", "The gap of a halide in r²SCAN+rVV10 is typically 25 to 35% too narrow, by our tests.", "With spin–orbit coupling a gap in r²SCAN+rVV10 is usually too narrow, so it needn't be nearer the real one than the gap without."], "values": {"mean_charges_e": {"Cs": 0.83, "I": -0.81, "Cl": -0.86}, "mean_basin_volumes_Å3": {"Cs": 41.5, "I": 63.1, "Cl": 41.1}}, "structure": {"cell": {"a": 5.241, "c": 12.817}, "sites": [["Cs", "1a", 0, 0, 0], ["Cs", "2d", "1/3", "2/3", 0.3613], ["I", "2d", "1/3", "2/3", 0.819], ["Cl", "1b", 0, 0, 0.5]], "relaxed_in": "r²SCAN+rVV10", "starting_structure": "a calculated one from the Open Quantum Materials Database"}, "ground_state": {"method": "r²SCAN+rVV10", "program": "our DFT code", "energy_above_hull_meV_per_atom": 49, "magnetic_order": "none"}, "notes_on_the_results": {"notes": ["The basins leave out 4% of the cell, where the density is under 0.001 electrons per bohr³."]}, "run_times": {"this_property": ["Our DFT code, r²SCAN+rVV10 single point with Bader charges (6 atoms, 144 k-points): 30 s on 4 vCPUs (Intel Xeon)."]}}